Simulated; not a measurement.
{"material": "A free film of monoclinic (P2₁/c) HfO2 with (-111) faces, 6 layers of cations thick, at its crystal's own lattice, bare, doped with 1 × (1 Mg for Hf and 1 O vacancy) in the cell", "series": ["A free film of monoclinic (P2₁/c) HfO2 with (-111) faces, 6 layers of cations thick, at its crystal's own lattice, bare, doped with 1 × (a dopant's neutral group) in the cell. What changes is the dopant.", "A free film of a compound in the phase monoclinic (P2₁/c) with (-111) faces, 6 layers of cations thick, at its crystal's own lattice, bare, doped with 1 × (1 Mg for the host's cation and 1 O vacancy) in the cell. What changes is the compound.", "A free film of HfO2, 6 layers of cations thick, with 4 in each, at its crystal's own lattice, doped with 1 × (1 Mg for Hf and 1 O vacancy) in the cell. What changes is the phase and its face."], "method": "Plane-wave PAW DFT in VASP 6.6.1, with static nuclei and a 600 eV cutoff, on a neutral periodic film of Hf23MgO47 with 14 Å of vacuum and a dipole correction. It was cut from the crystal's r²SCAN+rVV10 structure (indexed on a cell of 5.087, 5.183 and 5.249 Å at 90.0°, 99.3° and 90.0°), with a face of 6.693 × 7.262 Å at 63.7°. Energies are on a 1×2 k-mesh that is shifted off Γ. Levels are on a 2×2 one with Γ, which can miss a band's edge, and so are HSE06's energies, as differences from r²SCAN+rVV10's. One-shot HSE06 is HSE06's energy and levels on r²SCAN+rVV10's orbitals, without self-consistency. There is no vibrational energy, substrate or electrode. The cell has 24 cation sites, 4 in each layer, so the dopants aren't dilute. At each depth the learned potential PET-MAD, with an electrostatic term of ours, searched their sites and surroundings, from the undoped film's r²SCAN+rVV10 structure. The dopants stay in the named layers of cations, or for an anion beside them, and anything that only balances their charge may lie about a layer further. The middle is only 2 layers under a face's, so it isn't the bulk. It is both central layers, which dopants may share, so the sign of the vacuum's step there can depend on which the search took. r²SCAN+rVV10 relaxed the lowest few, with every atom free and steps from PET-MAD, and the other functionals' values are single points on the lowest that keeps the phase, or failing that the lowest. For the solution energy the undoped film takes up 1 cation of rock-salt MgO and gives off 1 cation of monoclinic HfO2. By our own mark, a doped film keeps its phase if the bonds of the half of its cations that lie furthest from the dopants are, as vectors, within 0.16 Å of the undoped film's on average.", "known_errors": ["r²SCAN+rVV10's segregation energies, against 4 estimated from annealed surfaces (Y in ZrO2 and Al2O3, Ca in MgO and Mg in Al2O3): 143% off on average (our mark is 50%), and 3 are too large in size; 4 of 4 have the right sign. This missed our marks. Their trends across dopants, and the solution energies, are unchecked.", "The crystals' ionisation energies in HSE06, one-shot or self-consistent, against 9 from photoemission on oxides and GaN: 7% off on average (our mark is 10%), and 3 are too large in size; the changes between them are 71% off (mark 50%), and 24 of 27 go the right way. This missed our marks.", "A search with twice the effort, from another seed, found a lower form, by over 0.05 eV a cell, in 3 of 35 of the dopants' depths that keep their phase. The largest gain was 1.05 eV a cell, or 70% of their mean solution energy.", "In PBEsol, Quantum ESPRESSO's energies for each area differ from VASP's by 1.1% on average, in 82 of our bare films.", "On average over the 348 of our bare HfO2 films that had both, one-shot HSE06 differs from self-consistent HSE06 by 0.3% in the energy for each area, +0.05 eV (+0.6%) in the ionisation energy and +0.13 eV (+2.5%) in the gap.", "Another code, our DFT code, with its own PAW files, puts the polar, antipolar and tetragonal crystals' r²SCAN+rVV10 energies over the monoclinic's within 2.1 meV per cation of VASP's, and within 3.5%.", "A dopant's own empty level may be further off. One-shot gaps are wider than self-consistent ones by 10% in TiO2, 32% in CeO2, and within 5% of them in our other compounds that had both.", "A doped film often has several nearly tied forms, and which is lowest can change the vacuum's step by 1 eV, or as much as its whole size."], "doubts": ["Some of these results are doubtful; see the notes after them."], "thickness_at_the_crystal's_density_nm": 1.88, "segregation_energy_eV_per_Mg": {"about": "The film's energy with the dopants there, over that with them in its middle.", "in the top layer": {"r²SCAN+rVV10": -1.905, "r²SCAN": -1.773, "PBEsol": -1.708, "LDA": -1.871, "one-shot HSE06": -1.703, "methods_agree_on_the_sign": "yes"}, "in the second layer": {"r²SCAN+rVV10": -0.77, "r²SCAN": -0.673, "PBEsol": -0.656, "LDA": -0.802, "one-shot HSE06": -0.653, "methods_agree_on_the_sign": "yes"}}, "about_the_edges": "Against the vacuum beside each face. The film's own edges are its last filled and first empty levels, wherever in the film they lie.", "the_undoped_film's_own_edges_eV": {"r²SCAN+rVV10": {"top": {"ionisation_energy": 6.85, "electron_affinity": 2.66}, "bottom": {"ionisation_energy": 6.85, "electron_affinity": 2.66}, "gap": 4.19}, "one-shot HSE06": {"top": {"ionisation_energy": 7.6, "electron_affinity": 2.2}, "bottom": {"ionisation_energy": 7.6, "electron_affinity": 2.19}, "gap": 5.4}}, "about_the_sites": "Coordinations are Hoppe's effective ones, with their weighted bond lengths, and charges are Bader's. A vacancy's place is the undoped film's O site that is left over when the others are paired with the doped film's anions. Those often move so that two or more sites share the vacancy, and another of them, a few Å away, could then as well have been given.", "with_the_dopants": {"in the top layer": {"search": "PET-MAD relaxed 575 starts, of which 0 left the phase, and r²SCAN+rVV10 relaxed 1. Of PET-MAD's starts, 3 came from the forms that like dopants or hosts take.", "r²SCAN+rVV10_change_in_the_bonds_far_from_them_A": 0.01, "that_change_in_each_layer_from_the_top_A": [0.43, 0.09, 0.03, 0.01, 0.01, 0.01], "solution_energy_eV_per_Mg": {"r²SCAN+rVV10": 0.295, "r²SCAN": 0.277, "PBEsol": 0.245, "LDA": 0.293, "one-shot HSE06": 0.236, "methods_agree_on_the_sign": "yes"}, "change_from_the_undoped_film_in_the_top's_vacuum_over_the_bottom's_eV": {"r²SCAN+rVV10": -0.3, "r²SCAN": -0.3, "PBEsol": -0.29, "LDA": -0.29}, "the_film's_own_edges_eV": {"r²SCAN+rVV10": {"top": {"ionisation_energy": 6.55, "electron_affinity": 2.36}, "bottom": {"ionisation_energy": 6.84, "electron_affinity": 2.65}, "gap": 4.19}, "one-shot HSE06": {"top": {"ionisation_energy": 7.3, "electron_affinity": 1.89}, "bottom": {"ionisation_energy": 7.6, "electron_affinity": 2.18}, "gap": 5.41}}, "r²SCAN+rVV10_sites": [{"what": "Mg", "depth_under_the_top_layer_A": -0.14, "coordination": 3.9, "bond_A": 2.041, "bader_charge_e": 1.71}, {"what": "O vacancy", "depth_under_the_top_layer_A": -1.32, "distances_to_those_before_A": [2.33]}]}, "in the second layer": {"search": "PET-MAD relaxed 582 starts, of which 0 left the phase, and r²SCAN+rVV10 relaxed 5. Of PET-MAD's starts, 9 came from the forms that like dopants or hosts take. The others ended +0.18, +0.46, +0.53 and +0.63 eV from this one.", "r²SCAN+rVV10_change_in_the_bonds_far_from_them_A": 0.04, "that_change_in_each_layer_from_the_top_A": [0.81, 0.34, 0.14, 0.06, 0.03, 0.03], "solution_energy_eV_per_Mg": {"r²SCAN+rVV10": 1.43, "r²SCAN": 1.377, "PBEsol": 1.297, "LDA": 1.361, "one-shot HSE06": 1.285, "methods_agree_on_the_sign": "yes"}, "change_from_the_undoped_film_in_the_top's_vacuum_over_the_bottom's_eV": {"r²SCAN+rVV10": -0.76, "r²SCAN": -0.76, "PBEsol": -0.71, "LDA": -0.7}, "the_film's_own_edges_eV": {"r²SCAN+rVV10": {"top": {"ionisation_energy": 6.09, "electron_affinity": 2.05}, "bottom": {"ionisation_energy": 6.84, "electron_affinity": 2.81}, "gap": 4.04}, "one-shot HSE06": {"top": {"ionisation_energy": 6.84, "electron_affinity": 1.7}, "bottom": {"ionisation_energy": 7.6, "electron_affinity": 2.45}, "gap": 5.15}}, "r²SCAN+rVV10_sites": [{"what": "Mg", "depth_under_the_top_layer_A": 2.75, "coordination": 6.0, "bond_A": 2.161, "bader_charge_e": 1.72}, {"what": "O vacancy", "depth_under_the_top_layer_A": -0.56, "distances_to_those_before_A": [4.66]}]}, "in the middle": {"search": "PET-MAD relaxed 598 starts, of which 2 left the phase, and r²SCAN+rVV10 relaxed 3. Of PET-MAD's starts, 6 came from the forms that like dopants or hosts take. The others ended +0.05 and +0.08 eV from this one.", "r²SCAN+rVV10_change_in_the_bonds_far_from_them_A": 0.04, "that_change_in_each_layer_from_the_top_A": [0.09, 0.14, 0.42, 0.05, 0.01, 0.01], "solution_energy_eV_per_Mg": {"r²SCAN+rVV10": 2.2, "r²SCAN": 2.05, "PBEsol": 1.953, "LDA": 2.163, "one-shot HSE06": 1.939, "methods_agree_on_the_sign": "yes"}, "change_from_the_undoped_film_in_the_top's_vacuum_over_the_bottom's_eV": {"r²SCAN+rVV10": -0.2, "r²SCAN": -0.2, "PBEsol": -0.18, "LDA": -0.18}, "the_film's_own_edges_eV": {"r²SCAN+rVV10": {"top": {"ionisation_energy": 6.64, "electron_affinity": 3.11}, "bottom": {"ionisation_energy": 6.84, "electron_affinity": 3.32}, "gap": 3.53}, "one-shot HSE06": {"top": {"ionisation_energy": 7.39, "electron_affinity": 2.66}, "bottom": {"ionisation_energy": 7.6, "electron_affinity": 2.86}, "gap": 4.73}}, "r²SCAN+rVV10_sites": [{"what": "Mg", "depth_under_the_top_layer_A": 6.44, "coordination": 5.8, "bond_A": 2.122, "bader_charge_e": 1.7}, {"what": "O vacancy", "depth_under_the_top_layer_A": 6.02, "distances_to_those_before_A": [2.19]}]}}, "r²SCAN+rVV10_structure_with_the_dopants_in_the_top_layer": {"cell_A": [[6.693, 0.0, 0.0], [3.221, 6.509, 0.0], [0.0, 0.0, 31.7]], "fractional_positions": {"O": "0.4026 0.4576 0.7792; 0.8351 0.9813 0.7792; 0.0952 0.1529 0.7676; 0.8195 0.5321 0.7648; 0.4966 0.1523 0.7311; 0.0526 0.6822 0.7251; 0.4389 0.7938 0.7199; 0.7881 0.2411 0.6970; 0.1515 0.3438 0.6841; 0.7174 0.8678 0.6755; 0.3944 0.5130 0.6606; 0.1192 0.8938 0.6534; 0.7997 0.5380 0.6357; 0.3575 0.0626 0.6297; 0.7252 0.1764 0.6179; 0.0962 0.5946 0.5954; 0.4551 0.7141 0.5847; 0.0158 0.2383 0.5783; 0.6971 0.8855 0.5637; 0.4210 0.2615 0.5514; 0.1028 0.9086 0.5365; 0.6627 0.4321 0.5299; 0.0187 0.5553 0.5181; 0.4026 0.9592 0.4973; 0.7595 0.0818 0.4854; 0.3191 0.6067 0.4788; 0.0007 0.2537 0.4649; 0.7240 0.6288 0.4511; 0.4068 0.2763 0.4377; 0.9658 0.8005 0.4308; 0.3230 0.9249 0.4191; 0.7038 0.3287 0.3979; 0.0661 0.4479 0.3865; 0.6219 0.9764 0.3797; 0.3073 0.6202 0.3664; 0.0287 0.9988 0.3524; 0.7149 0.6451 0.3385; 0.2694 0.1710 0.3312; 0.6282 0.2826 0.3192; 0.0174 0.6942 0.2995; 0.3700 0.8236 0.2887; 0.9241 0.3495 0.2821; 0.6003 0.9932 0.2578; 0.3329 0.3562 0.2497; 0.0330 0.0220 0.2384; 0.5667 0.5356 0.2347; 0.9458 0.6659 0.2208", "Hf": "0.7302 0.2795 0.7596; 0.1791 0.3765 0.7508; 0.7170 0.8257 0.7415; 0.5145 0.2041 0.6669; 0.0422 0.6500 0.6580; 0.4716 0.7550 0.6562; 0.9964 0.2036 0.6456; 0.8155 0.5750 0.5683; 0.3435 0.0203 0.5602; 0.7760 0.1243 0.5545; 0.3010 0.5730 0.5461; 0.1219 0.9425 0.4688; 0.6465 0.3895 0.4609; 0.0786 0.4933 0.4556; 0.6035 0.9401 0.4472; 0.4249 0.3102 0.3705; 0.9503 0.7591 0.3620; 0.3877 0.8561 0.3556; 0.9056 0.3126 0.3483; 0.2479 0.1280 0.2665; 0.7381 0.6777 0.2660; 0.6870 0.2370 0.2574; 0.2010 0.6803 0.2489", "Mg": "0.1724 0.8552 0.7563"}}, "notes_on_the_results": {"doubts": ["With the dopants in the second layer, the O vacancy has ended at or partly at the top face, so the values there include its own segregation."]}, "run_times": ["a crystal's r²SCAN+rVV10 relaxation in VASP, with steps from PET-MAD (12 atoms): 473 s on 16 vCPUs (AMD EPYC).", "a search of the faces with the learned potential PET-MAD, 2 runs (72 atoms): 205 to 261 s each on 16 vCPUs (AMD EPYC).", "a film's r²SCAN+rVV10 relaxation in VASP, with steps from PET-MAD, 10 runs (71 to 72 atoms): 788 to 2,139 s each on 16 vCPUs (AMD EPYC, Intel Xeon).", "a search of the dopants' sites with the learned potential PET-MAD, 12 runs (71 atoms): 172 to 314 s each on 32 vCPUs (AMD EPYC, Intel Xeon).", "a search of the dopants' sites with the learned potential PET-MAD, 5 runs (71 atoms): 64 to 94 s each on 8 vCPUs (AMD EPYC, Intel Xeon).", "a film's single points in VASP, in r²SCAN+rVV10, r²SCAN, PBEsol and the LDA, with Bader's charges by critic2, 4 runs (71 to 72 atoms): 1,076 to 1,739 s each on 16 vCPUs (AMD EPYC, Intel Xeon).", "a film's one-shot HSE06 single point in VASP, after one in r²SCAN+rVV10, 4 runs (71 to 72 atoms): 869 to 1,388 s each on 32 vCPUs (AMD EPYC, Intel Xeon).", "a crystal's single points in VASP, in r²SCAN+rVV10, r²SCAN, PBEsol and the LDA, with Bader's charges by critic2, 2 runs (2 to 12 atoms): 78 to 213 s each on 8 vCPUs (AMD EPYC).", "a crystal's one-shot HSE06 single point in VASP, after one in r²SCAN+rVV10, 3 runs (2 to 12 atoms): 25 to 283 s each on 8 vCPUs (AMD EPYC).", "a crystal's r²SCAN+rVV10 relaxation in VASP, with steps from PET-MAD (2 atoms): 70 s on 8 vCPUs (AMD EPYC).", "a crystal's single points in VASP, in r²SCAN+rVV10, r²SCAN, PBEsol and the LDA, with Bader's charges by critic2 (12 atoms): 176 s on 16 vCPUs (AMD EPYC)."]}